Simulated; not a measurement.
{"material": "amorphous Si₆₃B₂₂Zn₁₅ oxide", "nominal_atomic_percent": {"B": 8.03, "O": 63.5, "Si": 22.99, "Zn": 5.47}, "how_its_cells_were_made": "The learned potential PET-MAD-S 1.6 cooled 6 melts of about 100 atoms (starting temperature 4100 to 4500 K) at 110 to 120 K/ps, with its pressure corrected to DFT's, to 45% of their starting temperature, and then to 300 K in a few ps. VASP, in r²SCAN+rVV10 without spin, then relaxed each glass's atoms and volume at 0 K. Springs kept the hot anions from pairing. So fast a quench leaves more disorder than a real glass has, and the composition may really crystallise or unmix.", "cell": "Number 6 of 6. One cell's values scatter about the glass's.", "atoms_in_the_cell": {"B": 8, "O": 64, "Si": 23, "Zn": 6}, "structure": {"method": "A learned potential's quench, last relaxed in r²SCAN+rVV10 by our DFT code.", "cubic_cell_side_angstrom": 11.252, "positions_angstrom": {"B": [[1.72, 6.09, 4.76], [7.59, 0.76, 0.66], [10.93, 9.73, 4.09], [10.53, 10.55, 9.44], [4.48, 6.08, 8.57], [8.33, 6.68, 1.76], [10.41, 0.49, 0.45], [0.7, 6.8, 6.93]], "O": [[1.4, 5.27, 3.73], [0.31, 3.63, 2.1], [8.91, 4.29, 4.63], [6.66, 3.94, 3.27], [2.68, 7.04, 4.62], [4.11, 3.36, 7.68], [6.82, 0.48, 1.77], [5.74, 10.57, 3.83], [3.69, 5.28, 9.36], [5.56, 10.05, 6.39], [9.09, 5.73, 9.39], [11.22, 6.29, 7.98], [7.43, 8.86, 4.86], [7.27, 4.56, 10.99], [4.44, 2.77, 10.08], [9.48, 2.36, 9.04], [5.15, 4.09, 5.46], [4.39, 7.43, 8.64], [9.92, 4.41, 0.2], [4.79, 5.87, 3.48], [8.48, 0.34, 4.31], [7.16, 1.47, 10.87], [3.82, 8.46, 10.99], [4.91, 8.23, 4.63], [6.51, 0.47, 8.3], [2.3, 9.02, 8.89], [9.15, 10.38, 9.26], [0.83, 9.54, 3.41], [7.1, 9.14, 8.27], [8.79, 10.41, 6.71], [1.98, 0.58, 2.76], [3.16, 0.99, 5.08], [10.6, 1.89, 0.41], [1.06, 5.93, 5.95], [9.29, 7.0, 4.75], [9.76, 9.2, 3.53], [4.5, 1.34, 2.79], [10.75, 3.66, 7.15], [9.88, 1.52, 6.17], [7.94, 7.77, 2.5], [4.76, 9.94, 9.01], [2.07, 9.76, 1.14], [8.87, 0.19, 0.75], [1.86, 3.3, 9.34], [10.98, 11.12, 10.55], [8.82, 5.61, 6.91], [9.35, 8.02, 7.91], [8.54, 6.73, 0.44], [8.56, 5.51, 2.42], [2.58, 3.01, 3.4], [10.97, 11.1, 1.68], [9.0, 2.94, 2.25], [10.83, 10.58, 5.12], [6.94, 5.92, 5.01], [1.93, 10.41, 6.55], [5.38, 5.6, 7.66], [4.64, 10.28, 1.45], [0.94, 8.12, 6.83], [3.67, 7.97, 2.3], [6.83, 3.35, 7.48], [0.04, 10.14, 8.38], [0.25, 2.97, 4.62], [3.49, 0.75, 7.76], [1.22, 1.69, 6.72]], "Si": [[11.19, 2.5, 6.14], [4.0, 7.28, 3.72], [5.94, 10.23, 7.96], [5.83, 4.94, 4.28], [8.55, 8.19, 3.94], [8.27, 4.09, 3.12], [1.33, 9.45, 7.67], [1.12, 3.71, 3.48], [9.43, 0.1, 5.56], [2.5, 0.69, 6.55], [3.56, 9.11, 1.17], [8.51, 5.7, 5.34], [5.41, 0.05, 2.45], [8.66, 5.29, 10.89], [9.63, 6.44, 8.09], [3.07, 1.48, 3.55], [3.38, 3.67, 9.17], [8.64, 9.45, 7.98], [10.28, 3.22, 1.22], [5.46, 4.08, 7.07], [5.91, 9.44, 4.95], [3.79, 8.71, 9.39], [1.17, 10.57, 2.2]], "Zn": [[8.16, 1.06, 9.19], [0.07, 2.92, 8.98], [9.03, 11.15, 2.64], [6.16, 3.17, 10.72], [4.93, 1.53, 8.57], [8.76, 3.41, 7.59]]}}, "density": {"method": "The volume that VASP's r²SCAN+rVV10 gave after the learned potential's quench.", "known_error": "It was 4% from the measured density (root mean square) in 45 oxide glasses and dense films.", "g_per_cm3": 2.5}, "thermal_conductivity": {"method": "Calculated by the harmonic theory of Allen and Feldman, in r²SCAN+rVV10 without spin, by our plane-wave PAW DFT code. That relaxed the cell's atoms again at its volume, to 0.003 eV/Å, and found its force constants by perturbation theory, at 500 eV and Γ. They were interpolated to 4×4×4 wavevectors, with the long-ranged forces of the Born charges. A mode's diffusivity sums its couplings to the others by the heat flux, and we gave that sum's delta function a Gaussian's standard deviation of 1.5 meV, which is four spacings of the lower half of the modes. The modes have Bose–Einstein statistics, and the structure is frozen at every temperature. Anharmonicity, the long free paths of sound waves, any electrons' heat and a film's interfaces are left out.", "known_error": "It usually reads low, and it failed its check on films. For about 55 bulk oxide glasses at room temperature, it gave a median 0.8 of the measured value, and 0.65 to 1.1 for eight in ten. About a quarter of those were measured as diffusivities, which we multiplied by our own heat capacities. For 19 oxide and nitride films the median was 0.8 too, but that range was 0.5 to 1.6, and it predicted the changes between one laboratory's films no better than assuming none. In–Zn and In–Ga–Zn oxides read 0.45 to 0.75, and no oxide of Hf or Zr could be checked. Other temperatures are nearly unchecked, and the cold values can be much lower still, as Si₃N₄'s was at 100 K.", "at_300_k_w_per_m_k": 0.75, "along_x_y_and_z_at_300_k_w_per_m_k": [0.759, 0.676, 0.815], "by_temperature_w_per_m_k": {"100 K": 0.395, "150 K": 0.532, "200 K": 0.628, "250 K": 0.697, "300 K": 0.75, "400 K": 0.823, "500 K": 0.871, "600 K": 0.902}}, "dielectric_response": {"method": "Perturbation theory in r²SCAN+rVV10 by our DFT code, on a shifted 2×2×2 mesh, with the ions' part from the harmonic modes at Γ. One soft mode can dominate that part in a cell.", "known_error": "These weren't themselves checked against measurements. In 356 oxide cells both constants were a median 2% above those of a method in VASP, whose static constant erred by about 25% against measured oxides. That one was 1.6 to 1.8 times too high for five of nine films with much La or Zr, and only 0.4 to 0.6 of the four highest measured constants, those of Nb₂O₅, SrTa₂O₆, LaLuO₃ and a bismuth borate.", "electronic_dielectric_constant": 2.29, "static_dielectric_constant": 4.94, "mean_born_charges_e": {"B": 2.27, "O": -1.63, "Si": 3.26, "Zn": 1.94}}, "run_times": ["r²SCAN+rVV10 relaxation, perturbation theory with a field and Allen–Feldman sums in our DFT code (101 atoms): 548 s on 16 vCPUs (AMD EPYC)."]}